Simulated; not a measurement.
{"what": "Modifying a surface, as before an etch: added HBr, on bare monoclinic WO₃(001)", "coverage": "1 HBr molecule in the cell, which is 0.9 per nm², or 1/2 for each (1×1) cell of the unreconstructed face", "series": "The coverage changes, through 1, 2, 3, 4 and 6 in the cell.", "method": "Plane-wave PAW DFT in our DFT code, with a smooth cutoff centred on 570 eV, a Γ-centred 2×2 mesh, a dipole correction, and Gaussian smearing of 0.02 eV, extrapolated to zero. Slabs and gases were relaxed in r²SCAN+rVV10. RPBE, rev-vdW-DF2 and HSE06 are single points on the r²SCAN+rVV10 structures and lattice, and of those only rev-vdW-DF2 has dispersion. The cell keeps the untreated lattice, so a modified layer can be strained. Energies have no zero-point, thermal or spin–orbit terms, and none is a barrier. Each slab's energy had a search for lower electronic states, spin-polarised ones included (a lighter one in HSE06). Each gas is the lowest of a few shapes, in each functional's own lowest spin, which needn't be the measured ground state.", "starting_surface": "W₃₂O₉₆, over 108.5 Å². The slab was cut from the bulk crystal, with 4 layers of octahedra, of which the lowest 2 are held. Half of the outer W keep their upright O. Its back is bare and relaxed. The crystal's relaxed lattice is up to 2.5% from the measured one (Acta Cryst. B 25, 1420), and the slab's W planes lie 3 to 4% further apart than in that relaxed crystal.", "search": "Basin hopping with short anneals, on the learned potentials PET-MAD-XS and PET-MAD-S (1.6), which have no spin, tried 4,077 structures, with the added atoms on the surface, in its bonds and beneath it. The lowest structures with other added elements were also tried here, first on a learned potential. The surface's own atoms could move, but none was added or lost. A structure didn't count if a molecule had come off (but for a hydride that hydrogen bonds hold), if two like added atoms had bonded, if one lay among the held atoms, or if it stood over 6 Å above the starting top. DFT calculated 16 of them and relaxed 14, with PET-MAD-S choosing the optimiser's steps. The lowest in this cell needn't be the real surface's form, nor one that it can reach.", "known_errors": "This surface's values haven't been checked against measurements. On elemental metals, r²SCAN+rVV10 overbound 14 measured adatoms by a mean 12% of their bonds (0.41 eV), and RPBE erred by 5%. Against nine measured enthalpies of reactions among main-group gases, the bare electronic energies were off by a mean 2% (0.16 eV) in r²SCAN+rVV10, 8% in RPBE, 5% in rev-vdW-DF2 and 2% in HSE06. Against four of tungsten's fluorides, which also lack spin–orbit coupling, r²SCAN+rVV10 overbound by a mean 7% (0.9 eV). Removal energies haven't been checked against measurements, and aren't etch rates. They can jump by several eV between coverages, with how well the hole heals. Of about 1,600 whose remaining atoms another calculation also reached, a fifth were over 10% lower with the rest in its lowest known form. RPBE's removal energies can be far below the others'. In one test each on Si, TiN and HfO₂, relaxing the slabs in RPBE at its own volume raised them by 1, 5 and 19% (up to 0.65 eV), which closed under a fifth of that difference. A second search, twice as hard and from another seed, ended over 0.05 eV a cell above or below the first in 3 of 78 plain overlayers, and in 33 of 76 rebuilt layers. Those 33 differed by a median 3% of the mean reaction energy (0.04 eV), and four by over 10%. On the same structures and one k-point, VASP differed from our DFT code by a mean 0.7% in both 173 reaction energies (0.01 eV) and 100 removal energies (0.03 eV).", "lowest_structure_in_r²SCAN+rVV10": "The added atoms lie on the surface, and break none of its back bonds. Still whole: 0 of the 1 HBr.", "reaction_energies_eV (negative is downhill)": [{"reaction": "HBr(g) → HBr(surface, split or whole)", "mean_from_the_starting_surface": {"r²SCAN+rVV10": -0.79, "RPBE": 0.2, "rev-vdW-DF2": -0.61, "HSE06": -0.29}, "methods_on_its_sign": "they disagree, though the two with dispersion agree"}], "the_modified_layer": {"about": "All in r²SCAN+rVV10, as means over each group. For the surface's own atoms, two numbers are the values before and after the modification. Bonds are judged by distance. A back bond joins two of the starting surface's atoms, other than H and terminal groups, and counts as broken once it's 25% longer or another atom has gone into it. ICOHP (more negative for a stronger covalent bond, and not a bond energy) and the bond order ICOBI come from our DFT code's own, still provisional projection, and compare only between bonds of the same elements. Bader's charges are left out where their basins are in doubt. Löwdin's depend on the projection, and show only trends.", "added_atoms": [{"atoms": "1 Br, bonded to 1 W", "height_over_those_Å": 2.66, "Bader_charge_e": -0.51, "Löwdin_charge_e": -0.35, "Br–W": {"length_Å": 2.699, "ICOHP_eV": -2.62, "ICOBI": 0.47}}, {"atoms": "1 H, bonded to 1 O", "height_over_those_Å": 0.35, "Bader_charge_e": 0.6, "Löwdin_charge_e": 0.37, "H–O": {"length_Å": 1.026, "ICOHP_eV": -8.06, "ICOBI": 0.62}}], "lowest_and_highest_added_atom_over_the_starting_top_Å": [0.22, 0.34], "mean_distance_to_the_nearest_like_added_atom_Å": {"H": 10.42, "Br": 10.42}, "the_surface's_atoms": [{"atoms": "1 O, bonded to 1 H of the added atoms", "rise_Å": -0.12, "Bader_charge_e": [-0.8, -1.05], "change_of_Löwdin_charge_e": -0.14}, {"atoms": "1 W, bonded to 1 Br of the added atoms", "rise_Å": 0.09, "Bader_charge_e": [3.13, 3.1], "change_of_Löwdin_charge_e": -0.11, "back_bonds_an_atom": {"before": 5.0, "kept": 5.0}, "kept_back_bonds": {"to": "O", "length_Å": [1.851, 1.879], "ICOHP_eV": [-7.78, -7.32], "ICOBI": [1.023, 0.948]}}], "broken_back_bonds_in_the_cell": 0}, "levels_eV": {"about": "The edges are the highest filled and lowest empty levels on the mesh, from the vacuum over the top face. The whole slab's are often states of its untreated back, so the upper half's take only levels with a third or more of their weight above about the starting slab's middle, and can jump by 1 eV or more as a level crosses that share. They are a thin slab's, which may be surface states, and aren't the bulk's ionisation energy or electron affinity.", "edges": {"r²SCAN+rVV10": {"before": {"whole_slab": [-8.25, -6.91], "upper_half": [-8.25, -6.83]}, "after": {"whole_slab": [-7.58, -7.11], "upper_half": [-7.58, -6.78]}}, "HSE06": {"before": {"whole_slab": [-9.0, -6.79], "upper_half": [-9.0, -6.71]}, "after": {"whole_slab": [-8.11, -7.0], "upper_half": [-8.11, -6.66]}}}, "rise_of_the_vacuum_level_over_the_held_atoms'_potential": {"r²SCAN+rVV10": 0.19, "RPBE": 0.19, "rev-vdW-DF2": 0.15, "HSE06": 0.21}}, "other_structures": {"others_that_r²SCAN+rVV10_relaxed_to_within_0.01_to_0.2_eV_a_cell": 3, "some_with_other_sites_or_bonds (which needn't be the next lowest)": [{"r²SCAN+rVV10_energy_above_this_one_eV_a_cell": 0.24, "added_atoms": "1 Br bonded to 1 H and 1 W; 1 H bonded to 1 Br. Broken bonds of the surface's own: 0."}, {"r²SCAN+rVV10_energy_above_this_one_eV_a_cell": 1.55, "added_atoms": "1 Br bonded to 1 W; 1 H bonded to 1 O. Broken bonds of the surface's own: 1."}]}, "structure": {"about": "Relaxed in r²SCAN+rVV10, in Cartesian Å, and without its 96 deepest atoms.", "cell": [[10.416, 0.0, 0.0], [-0.042, 10.416, 0.0], [0.0, 0.0, 35.0]], "added": ["Br 4.13 6.45 18.18", "H 2.48 7.61 18.06"], "others": ["O 6.58 8.71 17.84", "O 1.39 3.59 17.81", "O 6.86 3.13 17.79", "O 1.75 8.25 17.71", "O 8.06 5.00 16.17", "W 6.78 8.80 16.17", "W 6.99 3.48 16.14", "W 1.59 3.59 16.14", "O 7.99 10.26 16.07", "O 2.77 10.23 16.07", "O 0.12 9.82 16.06", "O 3.14 2.36 16.05", "O 8.31 7.58 16.02", "W 1.74 8.72 15.96", "O 5.41 4.61 15.94", "O 2.75 5.01 15.89", "O 5.30 9.93 15.75", "O 0.51 2.00 15.70", "O 0.10 4.68 15.66", "O 8.39 2.33 15.65", "O 5.72 7.28 15.61", "W 4.35 6.02 15.52", "O 3.09 7.61 15.51", "O 5.72 2.07 15.51", "O 0.44 7.27 15.47", "W 9.54 0.81 15.43", "W 4.23 1.02 15.41", "W 9.38 6.20 15.40", "O 1.61 9.12 13.87", "O 6.94 3.88 13.86", "O 7.14 8.85 13.86", "O 1.92 3.54 13.85"]}, "run_times": ["r²SCAN+rVV10 relaxation of the starting surface in our DFT code, with other functionals' single points (128 atoms): 674 s on 16 vCPUs (AMD EPYC).", "r²SCAN+rVV10 relaxations of a gas in our DFT code, with other functionals' single points (2 atoms): 320 s on 8 vCPUs (AMD EPYC).", "relaxations with the treatment undone, on the learned potential PET-MAD-S (1.6): 33 s on 16 vCPUs (Intel Xeon 6975P-C).", "HSE06 single points in our DFT code, from r²SCAN+rVV10's states, 2 runs (128 to 130 atoms): 51 to 64 s each on one H100.", "basin hopping on the learned potentials PET-MAD-XS and PET-MAD-S (1.6), 2 runs (130 atoms): 1,237 to 2,645 s each on 16 vCPUs (AMD EPYC, Intel Xeon).", "r²SCAN+rVV10 relaxations of a coverage's candidates in our DFT code, with other functionals' single points (130 atoms): 7,008 s on 16 vCPUs (AMD EPYC).", "relaxations with a learned potential, and not DFT (130 atoms): 3 s on one shared H100.", "a look for atoms to remove, on the learned potential PET-MAD-S (1.6): 1 s on 16 vCPUs (AMD EPYC)."]}